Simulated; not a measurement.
{"formula": "Y3PO3", "space_group": "C2/m", "property": "barrier to an ion's migration", "of": {"ion": "Y", "charge": 3, "mechanism": "interstitial", "path": "the easiest"}, "method": {"name": "r²SCAN in a supercell, on paths from nudged elastic bands in the learned potential PET-MAD", "program": "The DFT code, with UPET 0.3.1 and ASE 3.30 for the paths", "known_error": "For insulators' own interstitials we have compared only four barriers with measurements, and plain r²SCAN was 0.2 to 0.4 eV too low for F in three fluorites, and 0.06 for Ag in AgBr."}, "notes": ["The barrier is the least energy, above the lowest form of one isolated interstitial, at which the hops that were found join into an endless path. The energy to make the interstitial, its binding to other defects, and zero-point motion are left out.", "The potential's own figures and the hops' lengths come from structures that the learned potential PET-MAD relaxed and DFT didn't. The potential was trained on r²SCAN, and has no notion of charge.", "Within one search, any second potential only recalculates the energies, with no atom moved, and its figures aren't given here.", "The search follows a limited number of forms and hops, and can miss a lower path.", "Fixed settings of the search for hops, unless a run says otherwise: BFGS relaxes the defect's forms to 0.015 eV/Å or for 150 steps, whichever comes first. Each hop is first relaxed halfway along, in up to 5 of the roomiest ways past the atoms in between. Only hops that may bear on a barrier, and a few more, get a band, by one of those ways. Another way gets one only if its middle lies below that band's top, so a lower way can be missed. A band starts with 5 to 9 images between its ends, and has springs of 1 eV/Å² and the improved tangent. FIRE moves it to 0.3 eV/Å or for 25 steps, and then, with its top image climbing and looser limits for the others, to 0.04 eV/Å or for 80 steps. A band that passes a resting place is split there. A top image that hasn't settled is then moved on its own, by BFGS. A hop is given up if its ends relax to other places, if over 0.12 eV/Å is left on its top image, or if an atom jumps over 2.2 Å between images. In a larger cell BFGS relaxes each form and saddle to 0.01 eV/Å or for 110 steps, with a saddle kept from moving along its unstable mode, or along its band if none is found. It counts as lost there if its fastest atom's distance to one of its 4 nearest neighbours changes by over 0.3 Å. Any band still running 120 minutes into the search is stopped, and so is any relaxation at 180 minutes.", "Fixed settings of the denser bands in PET-MAD: up to 12 hops that still have no saddle, and may decide the easiest path or the barrier that was asked for, get such bands from two starts, and keep the lower. Those have 7 to 35 images between their ends, whatever number the run has set, and springs of 5 eV/Å². FIRE moves them whole for up to 250 steps, and only then do their top images climb, by BFGS. They are given up 220 minutes into the search, and in this potential the search's other two limits on time are 180 minutes longer than usual.", "Fixed settings of DFT's correction of a hop: it takes up to 10 quasi-Newton steps, which start from the potential's force constants and move no atom over 0.2 Å. They end once the next is predicted to change the energy by under 0.02 eV, or 0.06 after the last that is allowed, and that change is added. A saddle whose first forces reach 0.15 eV/Å (rms) is also tested by a step off it, if any step is left.", "The remaining notes are on the crystal's structure and ground state.", "The gap in r²SCAN is typically 20 to 30% too narrow, by our tests."], "caution": "Some of these results are doubtful; see the notes after them.", "values": {"barrier_eV": 0.83, "path_crosses_the_crystal": "along b", "hops_calculated_in_DFT": [{"between": "form A and form B", "length_Å": 1.85, "direction": "along b", "saddle_above_the_lowest_form_eV": 0.83}], "energy_above_the_lowest_form_eV": {"form A": 0.0, "form B": 0.72}, "neighbours_of_the_moving_ion": {"at_the_limiting_saddle": "4 O at 2.14 Å and 6 Y at 3.05 to 3.54 Å", "nearest_other_atom_there": "O at 3.07 Å", "nearest_O_there_had_they_not_moved": "2.16 to 2.33 Å"}, "by_the_learned_potential_alone": {"barrier_without_size_correction_eV": null, "energies_along_the_limiting_hop_without_size_correction_eV": [0.0, 0.26, 0.63, 0.78, 0.76, 0.67, 0.59], "limiting_hop_bows_by_Å": 0.0}}, "structure": {"cell": {"a": 12.798, "b": 3.699, "c": 11.544, "beta": 118.67}, "sites": [["Y", "4i", 0.1129, 0, 0.4425], ["Y", "4i", 0.1256, 0, 0.8896], ["Y", "4i", 0.3299, 0, 0.785], ["P", "4i", 0.3815, 0, 0.316], ["O", "4i", 0.0675, 0, 0.201], ["O", "4i", 0.3104, 0, 0.5883], ["O", "4i", 0.3357, 0, 0.9853]], "relaxed_in": "r²SCAN", "starting_structure": "a guess, made by putting other elements into a known structure and scaling its cell"}, "ground_state": {"method": "r²SCAN", "program": "dft", "energy_above_hull_meV_per_atom": 99, "magnetic_order": "none"}, "notes_on_the_results": {"notes": ["The supercell has 70 atoms and repeats every 11.2 Å, with the crystal's lattice held. The interstitial is made by adding Y³⁺, against a uniform background charge, so no polaron goes with it. A real interstitial may take a lower charge than that.", "As the potential relaxes it in this supercell, without DFT, the interstitial can rest in several forms. Form A is at (0.00, 0.50, 0.00), with 6 O at 2.16 to 2.31 Å and 6 Y at 2.92 to 3.27 Å. Form B, which is 0.59 eV higher, is at (0.50, 0.50, 0.00), with 6 O at 2.18 to 2.42 Å and 6 Y at 2.95 to 3.23 Å.", "The barrier isn't corrected for the strain between the defect and its periodic copies, which is often worth 0.1 eV. The potential's correction, from a cell of 280 atoms (18.2 Å), wasn't applied, since its energies shift there against each other by up to 0.17 eV, which is more than strain would explain, so the cell's size may matter more than usual. With the larger cell's energies, the potential's own barrier would go from 0.78 to 0.95 eV. No elastic band was run there, and its forms and saddles were only relaxed again, so one of them may have turned into another.", "On the potential's interstitial and saddle, r²SCAN found forces of 0.13 eV/Å (rms). Relaxing them in r²SCAN moved atoms by up to 0.12 Å. That took 1 step for the interstitial and 1 step for the saddle.", "Of 12 candidate hops, the potential has a finished band for 9. With no correction for the cell's size, it has the limiting hop's top at 0.78 eV. The lowest hops that this calculation left to the potential are one from form A to form A, in which 2 atoms move together, by 4.32 and 3.10 Å, with its top at 3.39 eV; one from form A to form B, in which 2 atoms move together, by 4.32 and 2.48 Å, at 3.39 eV; one from form A to form A, in which 2 atoms move together, by 5.69 and 3.09 Å, at 3.41 eV. Those with no finished band include one from form A to form B, in which 2 atoms move, by 5.83 and 2.39 Å, whose roughly relaxed middle lies at 0.94 eV.", "No barrier is given for all three directions, since with the charge of Y as a simple ion, the supercell of one of the interstitial's forms has an empty level that is no higher than the top of the crystal's valence band, so the interstitial wouldn't keep that charge in r²SCAN.", "The potential's own barrier has no value, since the interstitial's forms shift against each other by 0.15 eV between supercells of 70 and 280 atoms. Taken as they stand, its energies give 0.78 eV in this supercell."]}, "run_times": {"this_property": ["The learned potential PET-MAD, relaxations and nudged elastic bands for an interstitial's hops, then single points of the smaller cell in PET-OMat (71 atoms, at least 9 paths, minima and saddles relaxed again with 281 atoms): 3.8 h on 16 vCPUs (AMD EPYC).", "The learned potential PET-MAD, finite-difference Hessian to precondition DFT's steps, 3 runs (71 atoms): 49 to 73 s each on 4 vCPUs (AMD EPYC), summing to 2.9 min.", "r²SCAN single point, 8 runs (71 atoms, 1 k-point, charged cell): 25 to 42 s each on 4 vCPUs (Intel Xeon), summing to 4.1 min.", "Together these used 61 vCPU-hours."]}}